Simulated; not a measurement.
{"formula": "Ba3NpPu2O9", "space_group": "P-3m1", "property": "orbital make-up of the electronic states", "method": {"name": "r²SCAN+U (U = 1 eV on Np and 1 eV on Pu), with Löwdin's projections of the states", "program": "dft", "known_error": "We haven't tested it with a U on an f shell, and without a U another choice of orbitals often changes a share by 10 to 60% of itself, and typically moves a centre by 0.1 eV, or by 0.3 for an early metal's d and 0.7 for a metal's p."}, "notes": ["The DFT code projects the states on free atoms' orbitals, made orthogonal by Löwdin's method, and our own script averages over energy, so counts and shares are approximate.", "A shell's centre is the mean energy of the middle 80% of its filled states, over all its element's atoms, and its marks are the means around their 10% and 90% points. Its count includes its share of the bonds, so a formally empty shell has one too.", "What a shell has below the lowest energy that is counted, as in the 2s bands of N, O and F, is left out, so its count can be short.", "Energies are from the valence-band top, and states are counted down to −12 eV, or −17 for Ba 5p. A shell may have gaps between its marks, so its centre is a mean and needn't be a level. Weight in a distant band can pull a mark far out, and the centre too.", "The U lowers the filled states of the shell that it acts on and raises the empty ones, so these figures depend on its size.", "In reality the 5f states of Np and Pu are much changed by spin–orbit coupling and by correlation, which are left out, so their figures are only a rough guide.", "The shares of the highest filled and the lowest empty state are means over any states that are degenerate with them. Those within 0.3 eV can differ, since a flatter band nearby can outweigh that state.", "The rest of the states lies in shells that aren't named, such as most elements' outer s, or in no orbital, as between the atoms. Most metals' empty p shells aren't projected on, so their neighbours' counts and shares take in part of that weight.", "The empty d shell of Ba is projected on for the shares, and not for the counts.", "The d shells of Ba, Np and Pu are wide enough to take in part of the neighbours' states, so their weight in the filled states can be too high.", "These states are calculated without spin–orbit coupling, which would split Ba 5p.", "The remaining notes are on the crystal's structure and ground state.", "The ground state's moments on neptunium and plutonium are the spins alone, without the orbital moments that spin–orbit coupling brings. The real moments on neptunium and plutonium, and their order, may be quite different, or they may vanish.", "r²SCAN+U can choose the wrong magnetic order, or give one to a crystal that really has none."], "caution": "The crystal's structure or ground state is in some doubt; see the notes after the results.", "structure": {"cell": {"a": 6.245, "c": 7.7}, "sites": [["Ba", "1a", 0, 0, 0], ["Ba", "2d", "1/3", "2/3", 0.334], ["Np", "1b", 0, 0, 0.5], ["Pu", "2d", "1/3", "2/3", 0.8335], ["O", "3e", 0.5, 0, 0], ["O", "6i", 0.1677, 0.8323, 0.6658]], "relaxed_in": "r²SCAN+U (U = 1 eV on Np and 1 eV on Pu)", "starting_structure": "a calculated one from the Alexandria database"}, "values": {"filled_shells": {"Ba 5p": {"electrons_per_atom": 5.9, "centre_eV": -13.25, "lower_mark_eV": -13.4, "upper_mark_eV": -13.2}, "Np 6d": {"electrons_per_atom": 1.5, "centre_eV": -4.19, "lower_mark_eV": -4.9, "upper_mark_eV": -3.1}, "Np 5f": {"electrons_per_atom": 3.8, "centre_eV": -0.89, "lower_mark_eV": -3.5, "upper_mark_eV": -0.1}, "Pu 6d": {"electrons_per_atom": 1.5, "centre_eV": -4.16, "lower_mark_eV": -4.9, "upper_mark_eV": -3.1}, "Pu 5f": {"electrons_per_atom": 4.8, "centre_eV": -1.59, "lower_mark_eV": -3.7, "upper_mark_eV": -0.5}, "O 2p": {"electrons_per_atom": 4.8, "centre_eV": -3.35, "lower_mark_eV": -4.6, "upper_mark_eV": -2.1}}, "shares_within_0.3_eV_of_the_valence_band_top_percent": {"Np 5f": 84, "O 2p": 11, "Ba 5d": 1, "Pu 5f": 1, "Pu 6d": 1, "the rest": 1}, "shares_within_0.3_eV_of_the_conduction_band_bottom_percent": {"Pu 5f": 84, "O 2p": 9, "Np 5f": 2, "Ba 5d": 1, "the rest": 3}, "shares_of_the_highest_filled_state_percent": {"Np 5f": 81, "O 2p": 18, "Pu 5f": 1, "the rest": 1}, "shares_of_the_lowest_empty_state_percent": {"Pu 5f": 82, "O 2p": 6, "Np 5f": 5, "Ba 5d": 5, "the rest": 2}}, "ground_state": {"method": "r²SCAN+U", "program": "dft", "energy_above_hull_meV_per_atom": 44, "magnetic_order": "antiferromagnetic"}, "notes_on_the_results": {"notes": ["The highest energy at which Ba 5p holds most of the states is −13.10 eV, and the next band begins 7.95 eV above that.", "The remaining notes are on the crystal's structure and ground state.", "The electrons with a U may settle in several states, and this is the lowest that a search found in this cell."]}, "run_times": {"this_property": ["r²SCAN+U single point with density of states, 2 runs (30 atoms, 75 k-points, 400-point k-mesh for the density of states, spin-polarised): 86 s to 2.7 min each on 16 vCPUs.", "Of these, the runs added for the analysis of the shells (methods run: r²SCAN+U) used 23 vCPU-minutes.", "Of these, the runs added for the analysis of the band edges (methods run: r²SCAN+U) used 43 vCPU-minutes.", "A calculation may also rest on runs that weren't added for it."]}}